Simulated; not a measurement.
{"formula": "Ba2Au7Sn", "space_group": "P-4m2", "property": "Mössbauer parameters", "of": {"nucleus": "197Au"}, "method": {"name": "r²SCAN", "program": "dft", "known_error": "Those of linear gold(I) were 11 to 38% too small, and those of square-planar gold(III) up to 1.9 mm/s off, most of all where the measured one is near zero."}, "notes": ["Spin–orbit coupling is left out, which can move the gradients at and beside Au and Sn. In our tests it moved some heavy elements' by next to nothing, and Bi's in Bi₂Se₃ by over half.", "The line was fitted to shifts from −1.47 to +2.45 mm/s, so one outside that range may be further off."], "structure": {"cell": {"a": 4.549, "c": 11.967}, "sites": [["Ba", "2g", 0, 0.5, 0.2371], ["Au", "1a", 0, 0, 0], ["Au", "1b", 0.5, 0.5, 0], ["Au", "1c", 0.5, 0.5, 0.5], ["Au", "2g", 0, 0.5, 0.6379], ["Au", "2g", 0, 0.5, 0.863], ["Sn", "1d", 0, 0, 0.5]], "relaxed_in": "r²SCAN", "starting_structure": "a calculated one from the Alexandria database"}, "values": {"sites": {"Au1": {"isomer_shift_mm_per_s": null, "quadrupole_splitting_mm_per_s": 0.96, "Vzz_1e21_V_per_m2": 9.09, "asymmetry": 0, "Vzz_axis": "along c"}, "Au2": {"isomer_shift_mm_per_s": null, "quadrupole_splitting_mm_per_s": 1.04, "Vzz_1e21_V_per_m2": 9.83, "asymmetry": 0, "Vzz_axis": "along c"}, "Au3": {"isomer_shift_mm_per_s": null, "quadrupole_splitting_mm_per_s": 0.89, "Vzz_1e21_V_per_m2": 8.44, "asymmetry": 0, "Vzz_axis": "along c"}, "Au4": {"isomer_shift_mm_per_s": null, "quadrupole_splitting_mm_per_s": -2.13, "Vzz_1e21_V_per_m2": -19.2, "asymmetry": 0.53, "Vzz_axis": "along c (towards a neighbouring Au)"}, "Au5": {"isomer_shift_mm_per_s": null, "quadrupole_splitting_mm_per_s": -2.34, "Vzz_1e21_V_per_m2": -22.0, "asymmetry": 0.1, "Vzz_axis": "along c (towards a neighbouring Au)"}}}, "ground_state": {"method": "r²SCAN", "program": "dft", "energy_above_hull_meV_per_atom": 41, "magnetic_order": "none"}, "notes_on_the_results": {"notes": ["The parameters are for atoms at rest. Velocities are for the γ ray of 77.3 keV. The splitting has the sign of eQVzz, for the ground level's tabulated quadrupole moment Q of +547 mb (Stone, IAEA, INDC(NDS)-0833, 2021). A site's number counts its element's sites in the structure's order.", "At Au1 the isomer shift comes out as +2.67 mm/s.", "At Au2 the isomer shift comes out as +2.35 mm/s.", "At Au3 the isomer shift comes out as +2.03 mm/s.", "At Au4 the isomer shift comes out as +3.43 mm/s.", "At Au5 the isomer shift comes out as +3.59 mm/s.", "By Löwdin's projections in the DFT code, Au2's d orbitals hold 9.79 electrons, and dxy + dx²−y² − (dxz + dyz)/2 − dz² is +0.01, with z along the axis of Vzz; Au4's d orbitals hold 9.69 electrons, and dxy + dx²−y² − (dxz + dyz)/2 − dz² is 0.00, with z along the axis of Vzz; Au5's d orbitals hold 9.73 electrons, and dxy + dx²−y² − (dxz + dyz)/2 − dz² is +0.01, with z along the axis of Vzz. These counts move charge from anions to cations, so they compare only between sites with like neighbours, and to about 0.03 electron. A positive imbalance makes Vzz more positive, but uneven p orbitals, which aren't counted, often outweigh it.", "The isomer shift is against a source in Pt, from the density at the nucleus by a straight line that is fitted to the measured shifts of 12 sites. It misses those by nearly a fifth of their range, so the shift isn't given as a value."]}, "run_times": {"this_property": ["r²SCAN single point with electric field gradients (10 atoms, 1,620 k-points): 2.3 min on 4 vCPUs (Intel Xeon).", "r²SCAN single point with electric field gradients on a coarser k-mesh as a check (10 atoms, 768 k-points): 1.7 min on 4 vCPUs (Intel Xeon).", "r²SCAN single point (10 atoms, 384 k-points): 52 s on 4 vCPUs (AMD EPYC).", "Together these used 19 vCPU-minutes."]}}